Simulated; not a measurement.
{"formula": "La8GaAl7O24", "space_group": "Pm-3m", "property": "phonon spectrum", "method": {"name": "harmonic phonons by finite displacements in r²SCAN", "program": "Our DFT code for the forces and phonopy 4.13 for the interpolation, with our own scripts for the force constants and sums", "known_error": "In our tests of r²SCAN, 11 of 136 crystals with a measured structure had an imaginary mode, and in 7 crystals whose lowest mode was at 20i to 73i cm⁻¹, VASP's lay within 9 cm⁻¹ of it."}, "notes": ["The force constants are from frozen waves at 4 distinct wavevectors, on a superlattice that is at least 15 Å across.", "The LO–TO splitting is from Born charges and ε∞ found by perturbation theory in our DFT code with r²SCAN.", "The zone's boundary is listed only where a wave doubles the cell.", "But for a few atoms, the crystal's cell is nearly 8 copies of a smaller one.", "The smaller cell's bands and phonon branches are folded into this one's zone, so a gap may be direct, or a state or mode lie at Γ, only by that folding.", "The dispersion's lines are in the reciprocal axes of the conventional cell, and run from Γ up to the wave that doubles the primitive cell. A point with * is interpolated, which is least sure for the lowest branches, and can make a real mode imaginary. At ζ = 0 the longitudinal modes have their shift for that direction. Only the lowest and the highest modes are listed, and … stands for the rest.", "A negative frequency is an imaginary one.", "The remaining notes are on the crystal's structure and ground state.", "The gap in r²SCAN is typically 20 to 30% too narrow, by our tests."], "caution": "Some of these results are doubtful; see the notes after them.", "values": {"has_imaginary_modes": true, "most_imaginary_frequency_cm-1": -126, "most_imaginary_at": "Γ", "highest_frequency_cm-1": 816, "optical_frequencies_at_gamma_cm-1": [-126, -126, -126, 49, 49, 49, 88, 88, 91, 92, 92, 92, 94, 94, 94, 124, 124, 124, 125, 125, 125, 134, 134, 134, 147, 147, 147, 203, 203, 205, 211, 211, 211, 225, 225, 225, 284, 284, 284, 290, 290, 290, 308, 308, 308, 315, 315, 315, 323, 323, 323, 341, 341, 341, 346, 346, 346, 353, 353, 353, 360, 360, 360, 369, 369, 369, 383, 383, 383, 407, 407, 407, 419, 419, 419, 466, 466, 466, 476, 476, 482, 487, 487, 487, 499, 499, 523, 523, 523, 530, 530, 530, 532, 532, 532, 621, 621, 621, 636, 636, 636, 646, 646, 646, 651, 651, 651, 675, 680, 680, 693, 693, 693, 742, 742, 751, 797], "frequencies_at_zone_boundary_cm-1": {"X": [-96, -63, 79, 79, 79, 79, 90, 90, 92, 92, 110, 110, 111, 111, 114, 115, 127, 127, 128, 128, 144, 145, 156, 159, 160, 163, 168, 168, 168, 168, 179, 179, 188, 188, 191, 191, 192, 192, 239, 256, 256, 258, 270, 272, 281, 281, 286, 306, 306, 309, 309, 311, 316, 320, 320, 327, 331, 331, 331, 347, 347, 353, 355, 355, 360, 398, 398, 406, 406, 417, 417, 421, 421, 433, 433, 436, 447, 448, 448, 455, 455, 465, 478, 478, 488, 493, 497, 504, 506, 506, 518, 518, 545, 548, 550, 557, 561, 584, 584, 585, 585, 597, 597, 599, 639, 639, 645, 645, 650, 650, 693, 693, 709, 723, 725, 734, 740, 747, 772, 798], "M": [88, 88, 88, 88, 100, 100, 100, 101, 108, 108, 109, 111, 114, 115, 116, 116, 141, 141, 142, 145, 149, 151, 151, 154, 154, 158, 158, 166, 174, 174, 177, 184, 190, 190, 190, 192, 198, 200, 200, 204, 214, 236, 236, 240, 250, 250, 268, 276, 278, 278, 302, 313, 326, 326, 326, 327, 332, 334, 334, 355, 376, 382, 382, 387, 403, 404, 404, 407, 407, 414, 429, 429, 439, 439, 442, 443, 444, 444, 449, 454, 458, 458, 467, 471, 474, 474, 488, 491, 528, 531, 531, 547, 561, 566, 566, 570, 571, 576, 576, 578, 578, 582, 583, 584, 592, 595, 595, 634, 644, 645, 645, 692, 732, 739, 739, 756, 759, 767, 767, 805], "R": [107, 107, 107, 108, 108, 108, 108, 108, 109, 109, 109, 109, 109, 109, 109, 109, 138, 138, 138, 138, 138, 138, 141, 144, 174, 174, 174, 176, 176, 176, 179, 179, 179, 184, 184, 186, 186, 186, 188, 188, 197, 197, 197, 200, 200, 200, 201, 207, 285, 285, 285, 357, 357, 357, 364, 378, 378, 378, 383, 384, 384, 384, 388, 388, 388, 390, 390, 393, 393, 393, 400, 400, 421, 421, 421, 460, 460, 460, 462, 462, 462, 466, 466, 471, 471, 471, 488, 488, 559, 559, 559, 565, 565, 565, 570, 576, 577, 577, 577, 577, 577, 579, 579, 579, 582, 582, 582, 597, 597, 597, 633, 633, 758, 758, 758, 758, 771, 771, 771, 816]}, "dispersion_cm-1": {"(ζ, 0, 0)": {"ζ = 0": [-126, -126, -126, 0, 0, 0, 49, 49, 49, 88, 88, 91, 92, 92, 92, 94, 94, 94, 124, 124, 124, 125, 125, 126, 134, 134, 134, 147, 147, 203, 203, 205, 207, "…", 693, 693, 742, 742, 747, 751, 797], "ζ = 1/4*": [-116, -60, -60, 8, 50, 50, 78, 89, 90, 90, 91, 92, 94, 97, 99, 99, 107, 107, 121, 121, 126, 126, "…", 740, 742, 747, 763, 798], "ζ = 1/2": [-96, -63, 79, 79, 79, 79, 90, 90, 92, 92, 110, 110, 111, 111, 113, 115, 127, 127, 128, 128, 144, 145, "…", 734, 740, 747, 772, 798]}, "(ζ, ζ, 0)": {"ζ = 0": [-126, -126, -126, 0, 0, 0, 49, 49, 49, 88, 88, 91, 92, 92, 92, 94, 94, 94, 124, 124, 124, 125, 125, 126, 134, 134, 134, 147, 147, 203, 203, 205, 207, "…", 693, 693, 742, 742, 747, 751, 797], "ζ = 1/4*": [-74, 42, 59, 65, 71, 90, 90, 90, 95, 96, 96, 97, 98, 98, 99, 100, "…", 744, 748, 756, 766, 799], "ζ = 1/2": [88, 88, 88, 88, 100, 100, 100, 101, 108, 108, 109, 111, 114, 115, 116, 116, 141, 141, 142, 145, "…", 739, 739, 756, 759, 767, 767, 805]}, "(ζ, ζ, ζ)": {"ζ = 0": [-126, -126, -126, 0, 0, 0, 49, 49, 49, 88, 88, 91, 92, 92, 92, 94, 94, 94, 124, 124, 124, 125, 125, 126, 134, 134, 134, 147, 147, 203, 203, 205, 207, "…", 693, 693, 742, 742, 747, 751, 797], "ζ = 1/4*": [34, 71, 71, 94, 94, 96, 97, 97, 97, 97, 97, 98, 98, 100, 118, 120, 120, 126, 127, 127, 127, 128, 128, "…", 732, 732, 751, 757, 757, 770, 802], "ζ = 1/2": [107, 107, 107, 108, 108, 108, 108, 108, 109, 109, 109, 109, 109, 109, 109, 109, 137, 137, 137, 138, 138, 138, 141, 144, 174, 174, 174, 176, 176, 176, 179, 179, 179, 184, 184, 186, 186, 186, "…", 633, 633, 758, 758, 758, 758, 771, 771, 771, 816]}}, "density_of_states": {"bin_width_cm-1": 50, "percent_of_modes": [0, 7, 13, 8, 7, 7, 6, 7, 10, 7, 5, 8, 6, 2, 3, 3, 1], "percent_imaginary": 0.7}, "mean_frequency_cm-1": null, "zero_point_energy_meV_per_atom": null, "vibrational_entropy_J_per_K_mol_atoms": null, "isochoric_heat_capacity_J_per_K_mol_atoms": null}, "structure": {"cell": {"a": 7.597}, "sites": [["La", "8g", 0.2506, 0.2506, 0.2506], ["Ga", "1a", 0, 0, 0], ["Al", "1b", 0.5, 0.5, 0.5], ["Al", "3c", 0, 0.5, 0.5], ["Al", "3d", 0.5, 0, 0], ["O", "6e", 0.2553, 0, 0], ["O", "6f", 0.2504, 0.5, 0.5], ["O", "12h", 0.2507, 0.5, 0]], "relaxed_in": "r²SCAN", "starting_structure": "a calculated one from the Materials Project"}, "ground_state": {"method": "r²SCAN", "program": "our DFT code", "energy_above_hull_meV_per_atom": 8, "magnetic_order": "none"}, "notes_on_the_results": {"notes": ["There are imaginary modes at 2 of the 4 wavevectors that were calculated. The lowest calculated mode is 126i cm⁻¹ at Γ. It has 100% of its kinetic energy on O. O moves furthest. So the crystal would distort at 0 K, unless zero-point motion prevents it. Heat can make such a structure stable, which harmonic phonons can't show.", "The optical frequencies at Γ are without the shift of the longitudinal modes, which takes none above the highest.", "The sums over the modes don't count as values, since they need every mode to be real. With every imaginary mode, which is 0.7% of all, taken as a real one of the same size, the sums over the zone give a mean frequency of 364 cm⁻¹, a zero-point energy of 67.8 meV per atom, and at 298 K an entropy of 19.3 and a heat capacity of 18.9 J/(K·mol of atoms). The lowest gap in the spectrum runs from 772 to 797 cm⁻¹."]}, "run_times": {"this_property": ["Our DFT code, r²SCAN single point (40 atoms, 32 k-points): 22 s on 4 vCPUs (AMD EPYC).", "Our DFT code, r²SCAN single point, 36 runs: from 18 s (40 atoms, 32 k-points) to 47 s (80 atoms, 16 k-points) on 16 vCPUs (AMD EPYC), summing to 21 min.", "Our DFT code, r²SCAN DFPT permittivity and Born charges with their ground state (40 atoms, 3×3×3 k-mesh, further k-points of its own for the field's response): 17 s on 16 vCPUs (AMD EPYC).", "phonopy, phonon spectrum and thermal properties from given force constants (40 atoms): 5 s on 4 vCPUs (AMD EPYC).", "phonopy, phonon density of states from given force constants (40 atoms): 3 s on 4 vCPUs (AMD EPYC).", "phonopy, phonon dispersion from given force constants (40 atoms): 2 s on 4 vCPUs (AMD EPYC).", "Together these used 5.7 vCPU-hours."]}}